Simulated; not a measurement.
{"formula": "Zn2MoO4(TeO3)", "space_group": "P2_1", "property": "point defect", "of": {"defect": "interstitial O"}, "method": {"name": "r²SCAN supercell at one k-point, searched from several starting structures in PBEsol, relaxed in VASP, given its energies by single points in our DFT code, corrected for its size, and set against HSE06's band edges", "program": "VASP 6.6.1 for the supercells' structures, with our DFT code for their energies, our DFT code for the band edges and the permittivity, and pydefect 0.10.1 for the correction", "known_error": "This sort of defect wasn't checked systematically, but donors' levels deeper than 0.1 eV were 0.4 eV from measured ones on average, and anion vacancies' 0.6 eV; formation energies were 0.5 eV off for Schottky and Frenkel pairs, nearly all in halides, and a like calculation of neutral oxygen vacancies was 0.8 eV off. All those tests but the oxygen vacancies' had VASP's energies for the supercells, and not our DFT code's. The cells weren't relaxed again in our DFT code, which would usually change the energies only slightly."}, "notes": ["Charges from +2 to −2 were calculated, in a supercell of 66 atoms whose images lie 9.6 Å apart. There, at one mean-value k-point, away from Γ, VASP relaxed 18 defect structures with PBEsol, and then, with r²SCAN, the best at each charge that the defect held. A relaxation stops, often at its first step in the second functional, once it is predicted to gain under 4 meV more in the first or 8 meV in the second, and that gain is counted. One that runs out of steps may have up to 50 meV left. The size correction (after Kumagai and Oba) uses a static permittivity of 9.0 to 11.9 by axis.", "Each charge's spin was chosen at a k-point that splits degenerate levels, and in PBEsol unless another came close there, so a higher one may be the true one. Only its likeliest places were calculated, so a lower one may have been missed. Only the nearest neighbours are listed, so longer bonds may be left out. In such a compound of Mo, HSE06's gap may be too wide as well as too narrow, and the levels' depths err with it. The edges' error also passes into the formation energies of charged states, and of those with a shallow or localised carrier.", "The remaining notes are on the crystal's structure and ground state.", "In a wide-gap oxide of Ti, V, Nb, Ta, Mo or W, the gap in r²SCAN is typically 0 to 15% below the measured edge of absorption, by our tests."], "structure": {"cell": {"a": 5.163, "b": 8.43, "c": 7.267, "beta": 99.53}, "sites": [["Zn", "2a", 0.0233, 0, 0.2616], ["Zn", "2a", 0.4476, 0.176, 0.9859], ["Mo", "2a", 0.4227, 0.67, 0.4832], ["Te", "2a", 0.0141, 0.8886, 0.8574], ["O", "2a", 0.1882, 0.346, 0.954], ["O", "2a", 0.2057, 0.6972, 0.8689], ["O", "2a", 0.2212, 0.5204, 0.5522], ["O", "2a", 0.2454, 0.8484, 0.4473], ["O", "2a", 0.2522, 0.9891, 0.0487], ["O", "2a", 0.2872, 0.1935, 0.3453], ["O", "2a", 0.4966, 0.1096, 0.7337]], "relaxed_in": "r²SCAN", "starting_structure": "a measured one from the Crystallography Open Database"}, "values": {"host_band_gap_eV": 4.8, "stable_charges": [2, 0, -2], "further_charges_may_be_stable": true, "transition_levels": [{"charges": "+2/0", "above_valence_band_eV": 1.08, "below_conduction_band_eV": 3.72}, {"charges": "0/-2", "above_valence_band_eV": 2.73, "below_conduction_band_eV": 2.07}], "formation_energy_with_fermi_level_at_valence_band_top_eV": {"+2": -0.32, "+1": 0.89, "0": 1.85, "-2": 7.3}, "formation_energy_with_fermi_level_in_mid_gap_eV": 1.85, "growth_for_these_energies": {"favours_the_defect": "most", "chemical_potentials_from_elements_at_0_K_eV": {"O": -1.1}, "in_equilibrium_with": ["O₂ gas at 1000 K and 1 bar"]}, "opposite_growth": {"chemical_potentials_from_elements_at_0_K_eV": {"O": -1.73}, "in_equilibrium_with": ["elemental Te", "solid ZnO from the Materials Project", "solid ZnMoO₄ from the Materials Project"], "adds_to_formation_energy_eV": 0.63}, "unpaired_electrons": {"+2": 2, "0": 0, "-2": 0}}, "ground_state": {"method": "r²SCAN", "program": "our DFT code", "energy_above_hull_meV_per_atom": 0, "magnetic_order": "none"}, "notes_on_the_results": {"notes": ["Aligned by the mean electrostatic potential, HSE06's valence-band top lies 0.64 eV below r²SCAN's, and its conduction-band bottom 0.35 eV above r²SCAN's, whose gap is 3.81 eV with the supercell's settings. These values leave out spin–orbit coupling, which hardly changes the ground state's gap. Unless it is said below, a deep level stays put while those edges move, so its depth changes by that edge's shift.", "The formation energies and levels are from single points in our DFT code with r²SCAN, at the same k-point, on the structures that VASP relaxed: the perfect cell's and the defect's at charges of +2, +1, 0, −1 and −2, and also as the trapped hole distorts it. The elements' energies are our DFT code's too, as the chemical potentials are. The structures, the spins, the orbitals that decide which states count and the relaxation that follows a capture are VASP's. So are r²SCAN's own gap and band edges above.", "The level (+2/0) takes more than one electron at once (negative U), and there the charge +1 lies 0.12 eV higher. The level (0/−2) takes more than one electron at once, but there the charge −1 lies 0.02 eV higher with its hole self-trapped (and its self-interaction taken out), so near that a negative U isn't shown.", "At a charge of −2, it has 1 Zn at 2.03 Å, 1 Mo at 2.06 Å, 1 Te at 2.10 Å and 1 O at 2.46 Å, and one O atom has moved 1.1 Å away from it. At a charge of 0, it has 1 Te at 1.79 Å. At a charge of +2, with two unpaired electrons and 85% of the atoms' spin on two O, it has 1 O at 1.24 Å, and one Zn atom has moved 0.9 Å away from it.", "From its element at 0 K, whatever else that would form, it costs 1.10 eV less.", "The following capture's numbers are only for information, and aren't settled, since one of its two states is never stable. At a charge of −1 the defect can capture an electron from the conduction-band bottom, which frees 2.09 eV. The atoms then move, by 3.8 amu^½ Å in mass-weighted distance, and give 1.30 eV to phonons, so the emission peaks at 0.79 eV. Of that relaxation, 0.33 eV is the correction for the cell's size, mostly for the ions' polarisation beyond it. The motion and its forces are only those within the cell. By the forces that set off that motion, the phonons' mean energy is 56 meV, and so the Huang–Rhys factor is 23. That makes the band 0.63 eV wide at half its height in the cold, and 0.71 eV at 300 K. The two states' parabolas cross 0.12 eV up, which is the classical barrier to capture without light. Any error in HSE06's gap passes into these energies. This capture is at the level (−1/−2), 2.71 eV above the valence-band top and 2.09 eV below the conduction-band bottom. That isn't among the levels above, since the state at a charge of −1 misses being stable by 0.02 eV where it comes nearest. In that state the hole traps itself. It is shared by two O, which close from 2.46 to 2.18 Å and hold 55% and 28% of its orbital. Another bond of 2.10 Å, between one O and one Te, lengthens by 0.31 Å.", "With the Fermi level at the valence-band top, the formation energy is 4.59 eV at a charge of −1. By these runs that charge is never stable.", "O₂ is taken as no richer than at 1000 K and 1 bar, and all else is at 0 K. With the Fermi level less than 0.16 eV above the valence-band top, or less than 1.15 eV below the conduction-band bottom, its energy is below zero, so it would form until it had pushed the Fermi level back."]}, "run_times": {"this_property": ["Our DFT code, r²SCAN single point (22 atoms, 36 k-points): 15 s on 4 vCPUs (AMD EPYC).", "Our DFT code, HSE06 single point with band energies (22 atoms, 20 k-points, bands at 1 k-point): 78 s on 16 vCPUs (AMD EPYC).", "Our DFT code, r²SCAN single point with band energies (22 atoms, 72 k-points, bands at 4 k-points): 12 s on 16 vCPUs (AMD EPYC).", "Our DFT code, r²SCAN DFPT Γ-point phonons, permittivity and Born charges with their ground state (22 atoms, 36 k-points, further k-points of its own for the field's response): 92 s on 16 vCPUs (AMD EPYC).", "pydefect, finite-size charge corrections, 28 runs: 2 to 3 s each on 4 vCPUs (AMD EPYC), summing to 66 s.", "Our DFT code, r²SCAN single point, 7 runs (1 k-point): from 49 s (67 atoms, charged cell) to 1.7 min (67 atoms, spin-polarised, charged cell) on 4 vCPUs (Intel Xeon), summing to 8.1 min.", "Our DFT code, r²SCAN single point with band energies (22 atoms, 72 k-points, bands at 13 k-points): 92 s on 4 vCPUs (Intel Xeon).", "Its runs, timed or not, include those on the perfect crystal, and any on an element, but not those behind its hull of competing phases."]}}